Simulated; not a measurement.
{"formula": "Cu10Hg3Zn2Sn5S20", "space_group": "C2", "property": "surface energy and band edges", "of": {"face": "(1 1 -4)", "terminations": ["Cu10S10, with Hg3Zn2Sn5S10 at 1.95 Å beneath it as cut", "Hg3Zn2Sn5S10, with Cu10S10 at 1.95 Å beneath it as cut"]}, "method": {"name": "r²SCAN on a slab", "program": "dft", "known_error": "In our r²SCAN tests on ten faces, ionisation energies were 0.8 eV too low on average and up to 1.7 (MgO and ZnO), and seven faces' affinities 0.4 eV off on average and up to 1.2; the surface energy is untested."}, "notes": ["The band edges given are the crystal's own.", "The surface stress is rough: in our test on one face of a metal, it went from 0.8 to 1.9 N/m with the mesh and the thickness.", "The cut breaks 4.7 Cu–S (2.29 to 2.31 Å), 2.4 Sn–S (2.44 to 2.45 Å), 1.4 Hg–S (2.56 Å) and 0.9 Zn–S (2.36 Å) bonds per nm², for the two new faces together.", "The slab's two sides differ, so its energy and stress are their means, and any pair of numbers is in the order of the terminations.", "The slab is bare and stoichiometric. A learned potential (PET-OMat) chose its cut and starting positions, from which r²SCAN relaxed it, with its middle held. A reconstruction may have been missed.", "The values leave out spin–orbit coupling.", "The remaining notes are on the crystal's structure and ground state.", "r²SCAN puts Cu's and Ag's filled d levels too high, so such a compound's gap is typically 0.6 to 1.1 eV too narrow, and can close."], "caution": "Some of these results are doubtful; see the notes after them.", "values": {"mean_surface_energy_J_per_m2": 0.48, "ionisation_energy_eV": [5.6, 5.2], "electron_affinity_eV": [5.48, 5.08], "work_function_eV": [5.65, 5.25], "mean_tensile_surface_stress_averaged_over_directions_N_per_m": 0.6, "outer_atoms_move_out_from_slab_middle_A": [{"S": {"least": -0.04, "greatest": 0.27}, "Cu": -0.5}, {"Sn": {"least": 0.28, "greatest": 0.41}, "S": -0.02, "Hg": -0.06, "Zn": -0.45}]}, "structure": {"cell": {"a": 12.218, "b": 5.508, "c": 24.617, "beta": 90.49}, "sites": [["Cu", "4c", -0.0058, 0, 0.2557], ["Cu", "4c", 0.105, 0.5008, 0.6449], ["Cu", "4c", 0.0957, 0.5053, 0.1529], ["Cu", "4c", 0.1979, 0.0042, 0.0504], ["Cu", "4c", 0.202, -0.0039, 0.5485], ["Hg", "2a", 0, 0.5002, 0], ["Hg", "4c", 0.2081, 0.5016, 0.7958], ["Zn", "4c", 0.0949, -0.0017, 0.4031], ["Sn", "2b", 0, 0.4981, 0.5], ["Sn", "4c", 0.1031, 0.0024, 0.8974], ["Sn", "4c", 0.1915, 0.5002, 0.3067], ["S", "4c", 0.0408, 0.7631, 0.8196], ["S", "4c", 0.0352, 0.7576, 0.3295], ["S", "4c", 0.0581, 0.2393, 0.5754], ["S", "4c", 0.0584, 0.2447, 0.0822], ["S", "4c", 0.1274, 0.2681, 0.2284], ["S", "4c", 0.1469, 0.2398, 0.7151], ["S", "4c", 0.1564, 0.7521, 0.4755], ["S", "4c", 0.1652, 0.7648, 0.9755], ["S", "4c", 0.2351, 0.7461, 0.1217], ["S", "4c", 0.2512, 0.7362, 0.6183]], "relaxed_in": "r²SCAN", "starting_structure": "a calculated one from the Materials Project", "slab": {"atoms": 200, "thickness_A": 19.5, "surface_cell": {"a": 6.7, "b": 31.82, "gamma": 94.6}}}, "ground_state": {"method": "r²SCAN", "program": "dft", "energy_above_hull_meV_per_atom": 8, "magnetic_order": "none"}, "notes_on_the_results": {"notes": ["Those differ slightly, which adds to the error of any difference between the runs, and can by itself fail a check.", "Relaxing moves Hg atoms by up to 1.0 Å, so the values are of a face that has rearranged, and may no longer end as it was cut.", "The slab has no gap, because its faces have states of their own or charge passes between them. Moments or a larger reconstruction could open a gap and lower the energy.", "HSE06 wasn't run on this slab, and so gives no band edges, but it gives the crystal a gap of 0.86 eV.", "Another cut of this face gives 0.48 J/m², as the mean of its two sides.", "The remaining notes are on the crystal's structure and ground state.", "The ground state's band edges weren't searched for again with spin–orbit coupling, so its gap with that may be too wide."]}, "run_times": {"this_property": ["The learned potential PET-OMat, first guess at the structure, which DFT may not use (40 atoms): 13 s on 4 vCPUs (AMD EPYC).", "The learned potential PET-OMat, screening and relaxations of candidate slabs, 8 runs: from 8 s (at most 128 atoms) to 8.0 min (at most 128 atoms, 13 faces) on 16 vCPUs, summing to 23 min.", "r²SCAN single point, 38 runs: from 36 s (40 atoms, 55 k-points) to 17 min (120 atoms, 30 k-points, cell with vacuum) on 16 vCPUs, summing to 3.6 h.", "r²SCAN single point, 12 runs (cell with vacuum): from 11 min (240 atoms, 6 k-points) to 26 min (240 atoms, 18 k-points) on 32 vCPUs (Intel Xeon), summing to 3.5 h.", "r²SCAN single point, 3 runs (40 atoms): from 11 s (306 k-points) to 12 s (378 k-points) on one H100 GPU, summing to 35 s.", "r²SCAN single point, 3 runs: from 2.3 min (80 atoms, 36 k-points) to 11 min (120 atoms, 18 k-points, cell with vacuum) on 16 vCPUs (AMD EPYC), summing to 20 min.", "r²SCAN single point (80 atoms, 18 k-points, cell with vacuum): 7.6 min on 4 vCPUs (AMD EPYC).", "r²SCAN relaxation in a fixed cell, 3 runs (cell with vacuum, 5 steps): from 2.2 min (80 atoms, 8 k-points) to 17 min (120 atoms, 12 k-points) on 16 vCPUs, summing to 23 min.", "r²SCAN relaxation in a fixed cell, 2 runs (200 atoms, 12 k-points, cell with vacuum): 13 min (6 steps) and 17 min (7 steps) on 32 vCPUs (Intel Xeon).", "r²SCAN relaxation in a fixed cell, 16 runs (cell with vacuum): from 60 s (40 atoms, 16 k-points, 5 steps) to 17 min (120 atoms, 14 k-points, 6 steps) on 16 vCPUs, summing to 1.9 h.", "HSE06 single point with band energies (40 atoms, 15 k-points, bands at 1 k-point): 2.1 min on 32 vCPUs (Intel Xeon).", "HSE06 single point (40 atoms, 15 k-points): 3.8 min on 32 vCPUs (AMD EPYC).", "HSE06 single point with band energies (40 atoms, 15 k-points, bands at 5 k-points): 1.8 min on 32 vCPUs (AMD EPYC).", "r²SCAN single point with band energies, 5 runs: from 31 s (40 atoms, 25 k-points, bands at 1 k-point) to 21 min (160 atoms, 18 k-points, bands at 18 k-points, cell with vacuum) on 16 vCPUs (Intel Xeon), summing to 52 min.", "HSE06 single point, 6 runs (cell with vacuum): from 3.3 min (40 atoms, 12 k-points) to 14 min (80 atoms, 4 k-points) on 16 vCPUs, summing to 54 min.", "Together these used 268 vCPU-hours and 35 s of an H100.", "These runs were for 12 cuts of its faces together."]}}